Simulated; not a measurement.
{"formula": "CaMgSi2O6", "space_group": "C2/c", "property": "point defect", "of": {"defect": "Mn on Mg's site"}, "method": {"name": "r²SCAN supercell at one k-point, searched from several starting structures in PBEsol, corrected for its size, and set against HSE06's band edges", "program": "VASP 6.6.1, with our DFT code for the band edges and the permittivity, and pydefect 0.10.1 for the correction", "known_error": "Twenty-nine levels of Ti to Cu, nearly all in tetrahedral semiconductors, were 0.2 eV from measured ones on average, but both in gaps of over 3.5 eV were 0.8 too high; formation energies were 0.5 eV off for Schottky and Frenkel pairs, nearly all in halides, and a like calculation of neutral oxygen vacancies was 0.8 eV off."}, "notes": ["Charges from +3 to −1 were calculated, in a supercell of 80 atoms whose images lie 9.8 Å apart. There, at one mean-value k-point, away from Γ, VASP relaxed 29 defect structures with PBEsol, and then, with r²SCAN, the best at each charge that the defect held. A relaxation stops, often at its first step in the second functional, once it is predicted to gain under 4 meV more in the first or 8 meV in the second, and that gain is counted. One that runs out of steps may have up to 50 meV left. The size correction (after Kumagai and Oba) uses a static permittivity of 7.3 to 9.5 by axis.", "Where Mn has a partly filled d or f shell, its levels are less sure, since r²SCAN misplaces such a shell.", "The remaining notes are on the crystal's structure and ground state.", "The gap in r²SCAN is typically 20 to 30% too narrow, by our tests."], "caution": "Some of these results are doubtful; see the notes after them.", "values": {"host_band_gap_eV": 7.01, "stable_charges": [2, 1, 0], "transition_levels": [{"charges": "+2/+1", "above_valence_band_eV": 1.59, "below_conduction_band_eV": 5.42}, {"charges": "+1/0", "above_valence_band_eV": 2.93, "below_conduction_band_eV": 4.08}], "formation_energy_with_fermi_level_at_valence_band_top_eV": {"+2": -4.54, "+1": -2.96, "0": -0.03, "-1": 7.73}, "formation_energy_with_fermi_level_in_mid_gap_eV": -0.03, "growth_for_these_energies": {"favours_the_defect": "most", "chemical_potentials_from_elements_at_0_K_eV": {"Mn": 0.0, "Mg": -2.51}, "in_equilibrium_with": ["solid CaMnSi₂O₆ from the Materials Project"]}, "unpaired_electrons": {"+2": 3, "+1": 4, "0": 5}, "capture_of_a_carrier": {"charge_before": 1, "captures": "electron", "zero_phonon_line_eV": 4.08, "relaxation_energy_eV": 1.41, "mean_phonon_energy_meV": 84, "huang_rhys_factor": 16.8, "classical_barrier_to_nonradiative_capture_eV": 1.26, "emission_peak_if_radiative_eV": 2.67, "emission_width_at_300_K_eV": 0.84}}, "structure": {"cell": {"a": 9.759, "b": 8.907, "c": 5.26, "beta": 105.98}, "sites": [["Ca", "4e", 0, 0.1993, 0.25], ["Mg", "4e", 0, 0.5913, 0.25], ["Si", "8f", 0.2136, 0.0935, 0.7691], ["O", "8f", 0.1157, 0.4123, 0.1425], ["O", "8f", 0.1382, 0.2505, 0.6798], ["O", "8f", 0.1494, 0.0174, 0.0028]], "relaxed_in": "r²SCAN", "starting_structure": "a measured one from the Crystallography Open Database"}, "ground_state": {"method": "r²SCAN", "program": "our DFT code", "energy_above_hull_meV_per_atom": 0, "magnetic_order": "none"}, "notes_on_the_results": {"notes": ["Aligned by the mean electrostatic potential, HSE06's valence-band top lies 0.84 eV below r²SCAN's, and its conduction-band bottom 0.22 eV above r²SCAN's, whose gap is 5.95 eV with the supercell's settings. Unless it is said below, a deep level stays put while those edges move, so its depth changes by that edge's shift.", "At a charge of +2, with three unpaired electrons and 96% of the atoms' spin on one Mn, it has 6 O at 1.90 to 1.98 Å, where Mg had 6 O at 2.05 to 2.12 Å. At a charge of +1, with four unpaired electrons and 95% of the atoms' spin on one Mn, it has 6 O at 1.94 to 2.13 Å, where Mg had 6 O at 2.05 to 2.12 Å. At a charge of 0, with five unpaired electrons and 96% of the atoms' spin on one Mn, it has 6 O at 2.11 to 2.20 Å, where Mg had 6 O at 2.05 to 2.12 Å.", "At a charge of +1 the defect can capture an electron from the conduction-band bottom, which frees 4.08 eV. The atoms then move, by 1.9 amu^½ Å in mass-weighted distance, and give 1.41 eV to phonons, so the emission peaks at 2.67 eV. Of that relaxation, 0.45 eV is the correction for the cell's size, mostly for the ions' polarisation beyond it. The motion and its forces are only those within the cell. By the forces that set off that motion, the phonons' mean energy is 84 meV, and so the Huang–Rhys factor is 17. That makes the band 0.81 eV wide at half its height in the cold, and 0.84 eV at 300 K. The two states' parabolas cross 1.3 eV up, which is the classical barrier to capture without light. Any error in HSE06's gap passes into these energies. Stiff modes rule the phonons' mean energy, so the Huang–Rhys factor is a lower bound. This isn't the light of a transition within Mn's own d or f shells, which wasn't calculated. In our tests in GaN, this method's emission peaks were 0.15 to 0.9 eV too low.", "With the Fermi level at the valence-band top, the formation energy is −1.70 eV at a charge of +3. By these runs that charge is never stable, and in a larger cell the defect may not keep it.", "O₂ is taken as no richer than at 1000 K and 1 bar, and all else is at 0 K. With the Fermi level less than 2.96 eV above the valence-band top its energy is below zero, so it would form until it had pushed the Fermi level back. When neutral it costs about nothing, so it mixes freely with the host.", "At a charge of −1, where it isn't stable, the last carriers may be the band's own, which only so small a cell holds near the defect. Only the nearest neighbours are listed, so longer bonds may be left out. HSE06 often makes so wide a gap too narrow, by a few tenths of an eV or, in the widest, by over 2 eV, so levels may lie further from one edge or both than is given, and one just inside the true gap may be missed. The edges' error also passes into the formation energies of charged states, and of those with a shallow or localised carrier.", "The remaining notes are on the crystal's structure and ground state.", "Learned potentials relaxed some other structures of this formula and put them higher, and DFT didn't calculate them, so one may still be lower."]}, "run_times": {"this_property": ["Our DFT code, r²SCAN single point (20 atoms, 45 k-points): 6 s on 4 vCPUs (AMD EPYC).", "Our DFT code, HSE06 single point (20 atoms, 30 k-points): 35 s on 16 vCPUs (AMD EPYC).", "Our DFT code, r²SCAN single point with band energies (20 atoms, 90 k-points, bands at 4 k-points): 21 s on 4 vCPUs (AMD EPYC).", "Our DFT code, r²SCAN DFPT Γ-point phonons, permittivity and Born charges with their ground state (20 atoms, 45 k-points, further k-points of its own for the field's response): 82 s on 16 vCPUs (Intel Xeon).", "pydefect, finite-size charge corrections, 30 runs: 2 to 4 s each on 4 vCPUs (AMD EPYC), summing to 81 s.", "Its runs, timed or not, include those on the perfect crystal, and any on an element, but not those behind its hull of competing phases."]}}